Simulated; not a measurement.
{"formula": "LiInMo3O8", "space_group": "P3m1", "property": "point defect", "of": {"defect": "In on Mo's site"}, "method": {"name": "HSE06 supercell at one k-point, with the atoms held where r²SCAN left them after a search in PBEsol, and corrected for its size", "program": "VASP 6.6.1, with our DFT code for the band gap and the permittivities, and pydefect 0.10.1 for the correction"}, "notes": ["Charges from +1 to −1 were calculated, in a supercell of 78 atoms whose images lie 9.9 Å apart. There, at one mean-value k-point, away from Γ, VASP relaxed nine defect structures with PBEsol, and then, with r²SCAN, the best at each charge that the defect held. A relaxation stops, often at its first step in the second functional, once it is predicted to gain under 4 meV more in the first or 8 meV in the second, and that gain is counted. One that runs out of steps may have up to 50 meV left. The size correction (after Kumagai and Oba) uses a static permittivity of 8.5 to 16.1 by axis.", "In such a compound of Mo, HSE06's gap may be too wide as well as too narrow, and the levels' depths err with it.", "The remaining notes are on the crystal's structure and ground state.", "The gap in r²SCAN is typically 20 to 30% too narrow, by our tests."], "caution": "Some of these results are doubtful; see the notes after them.", "values": {"host_band_gap_eV": 2.68, "stable_charges": [1, 0, -1], "further_charges_may_be_stable": true, "transition_levels": [{"charges": "+1/0", "above_valence_band_eV": 1.19, "below_conduction_band_eV": 1.5}, {"charges": "0/-1", "above_valence_band_eV": 2.03, "below_conduction_band_eV": 0.65}]}, "structure": {"cell": {"a": 5.737, "c": 5.02}, "sites": [["Li", "1a", 0, 0, 0], ["In", "1b", "1/3", "2/3", 0.0331], ["Mo", "3d", 0.813, 0.187, 0.555], ["O", "1a", 0, 0, 0.3604], ["O", "1c", "2/3", "1/3", 0.8352], ["O", "3d", 0.1587, 0.8413, 0.7795], ["O", "3d", 0.5007, 0.4993, 0.3174]], "relaxed_in": "r²SCAN", "starting_structure": "a calculated one from the Materials Project"}, "ground_state": {"method": "r²SCAN", "program": "our DFT code", "energy_above_hull_meV_per_atom": 0, "magnetic_order": "none"}, "notes_on_the_results": {"notes": ["VASP then ran HSE06 on three of the defect's structures and on the perfect cell, with the atoms held. Those are the states that were stable in r²SCAN or might become so, and the hybrid hasn't tested any other charge. The valence-band top is the perfect cell's highest level, moved by r²SCAN's step from its k-point to the true top, and the gap of 2.7 eV is HSE06's by our DFT code.", "As the Fermi level rises through the gap, the defect's charge goes from +1 to 0, then −1. (+1/0) lies 1.19 eV above the valence-band top and 1.50 eV below the conduction-band bottom. (0/−1) lies 2.03 eV above the valence-band top and 0.65 eV below the conduction-band bottom.", "Counting from the valence-band top, the study from r²SCAN's energies, in the same gap, has (+1/0) at 1.17 eV; (0/−1) at 2.01 eV.", "At a charge of −1, it has 6 O at 2.07 to 2.14 Å, where Mo had 6 O at 1.96 to 2.10 Å, and lies 0.3 Å off the site. At a charge of 0, with one unpaired electron and 79% of the atoms' spin on two Mo, it has 6 O at 2.06 to 2.16 Å, where Mo had 6 O at 1.96 to 2.10 Å, and lies 0.3 Å off the site. At a charge of +1, it has 6 O at 2.06 to 2.20 Å, where Mo had 6 O at 1.96 to 2.10 Å, and lies 0.3 Å off the site.", "Not every starting structure settled in the search for a distortion that traps a hole at a charge of −1, so a lower state at a charge of 0 may have been missed.", "No charge more negative than −1 was calculated, though it may reach one, so a level may be missing. This In has three valence electrons fewer than the Mo that it replaces, so the defect could take electrons as far as a charge of −3, and may well have further acceptor levels. This In has no valence electron left to give once the defect's charge is −1, so at +1 the further holes are on the host's atoms. Only the nearest neighbours are listed, so longer bonds may be left out."], "on_the_method": {"known_error": "This sort of defect wasn't checked systematically, but donors' levels deeper than 0.1 eV were 0.3 eV from measured ones on average, and anion vacancies' 0.5 eV."}}, "run_times": {"this_property": ["Our DFT code, r²SCAN single point (13 atoms, 80 k-points): 7 s on 4 vCPUs (Intel Xeon).", "Our DFT code, HSE06 single point with band energies (13 atoms, 80 k-points, bands at 2 k-points): 38 s on 16 vCPUs (Intel Xeon).", "Our DFT code, r²SCAN single point with band energies (13 atoms, 150 k-points, bands at 4 k-points): 11 s on 4 vCPUs (Intel Xeon).", "Our DFT code, r²SCAN DFPT Γ-point phonons, permittivity and Born charges with their ground state (13 atoms, 150 k-points, further k-points of its own for the field's response): 49 s on 16 vCPUs (Intel Xeon).", "pydefect, finite-size charge corrections, 20 runs: 2 to 3 s each on 4 vCPUs, summing to 50 s.", "Its runs, timed or not, include those on the perfect crystal, and the semilocal search for the defect's structures."]}}